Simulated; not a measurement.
{"material": "amorphous SiO₂/largely crystalline HfO₂ with an oxide layer of 50% Bi and 50% Ca", "family": "dipole layers between amorphous silica and largely crystalline hafnia", "design": {"dopant": "Ca", "codopant": "Bi", "share": 50}, "added_cations_1e14_per_cm2": {"Bi": 3.63, "Ca": 3.63}, "method": "Learned potentials made this structure. NEP89 quenched the two films, and PET-MAD relaxed them, and then, with every mass set to 25 u, melted the middle of the stack at 5000 K, held it at 3200 K for 4.5 ps, cooled it to 1400 K in 9 ps and then to 100 K, and relaxed it. r²SCAN at 500 eV (PAW, Γ point, dipole correction) then relaxed it for up to 12 steps, towards 0.12 eV/Å. Atoms tagged 0 stayed where the potentials put them, and those tagged 2 moved as one body. The undoped stacks' and crystalline oxides' values were calculated beforehand in the DFT code, with the same PAW files. A threshold shift is the vacuum step of a blank, which is the same stack with a layer of HfO₂, less this stack's.", "check_against_measurements": "This method missed its check: for six elements, differences between mean shifts were 0.32 V off, where 0.25 was allowed and predicting no change gives 0.44. That supports a large change's direction, and not its size. The other quantities are unchecked. No measured shift was compared for Bi. No measured shift was compared for Ca.", "limits": "There is no silicon channel, gate metal or fixed charge, and the layer was put at the interface by hand. The potentials have no explicit long-range electrostatics. PET-MAD's energies favour large dipoles more than r²SCAN's do, so it probably exaggerates differences between layers. The slab's free faces can set its gap. The melt's height is fixed by an assumed volume for each oxide, which the added thickness mostly repeats.", "note": "This is one small glass. Its step scatters from glass to glass by 0.6 to 1.2 V, depending on the layer, so only the mean of many is a prediction. A state's shares are as the DFT code divides it among the atoms, and another division would give other shares.", "zero_of_the_shifts": "The blank only adds HfO₂ to HfO₂, which should shift nothing, yet its vacuum step lies 0.26 ± 0.05 V from that of the stack with no layer, for an unknown cause. So the zero of these shifts is unsure by about that much, and those from the blank were mostly more negative than the measured ones.", "threshold_shift_of_all_cells_V": {"mean": -0.897, "standard_error": 0.081, "cells": 127, "mean_from_the_stack_with_no_layer": -0.626}, "r2SCAN": {"vacuum_step_hafnia_less_silica_eV": -0.638, "slab_gap_eV": 3.208, "highest_filled_state_shares": {"O": 0.95, "Si": 0.0, "Hf": 0.04, "Ca": 0.0, "Bi": 0.0}, "lowest_empty_state_shares": {"O": 0.46, "Si": 0.02, "Hf": 0.02, "Ca": 0.01, "Bi": 0.5}, "threshold_shift_V": -0.701, "largest_force_left_eV_per_angstrom": 0.095, "dopants": {"Bi": {"effective_coordination_number": 3.52, "oxygen_bond_angstrom": 2.18, "share_of_its_oxygens_on_Si": 0.42, "share_of_its_oxygens_on_Hf": 0.58}, "Ca": {"effective_coordination_number": 5.04, "oxygen_bond_angstrom": 2.34, "share_of_its_oxygens_on_Si": 0.76, "share_of_its_oxygens_on_Hf": 0.18}}, "Si_O_Si_bridges": 43, "oxygens_on_one_Si": 10, "O_O_bonds": 0}, "structure_from_the_learned_potentials": {"cell_angstrom": [10.5, 10.5, 29.0], "elements": "O Si O O O O Si O O O Si O O O Si O O Si O Si O Si O O O Si O Si Si O Si Si O O O O Si O O O O O Si O O O O O Si Si Si Si O O O O O O O O Si O O Si Si Si O O Si O Si O Hf O O O Hf Hf Hf O O O Hf Hf O O O Hf Hf O O Hf O O O O Hf O O Hf Hf Hf O O O O O O Hf O Hf O O O O O Hf O Hf Hf O Hf O Hf O O O O O O Hf O Hf O O O O O Hf Hf O O O O O Ca O Bi Bi O Ca Ca O Ca O O O Bi O O Bi O", "tags": "101011110110010110111010100010111101110000100001001010100100000101101100222222211122122112121111122112221122211121212121212121212211221212111211111111111111111111", "positions_angstrom": [[6.354, 3.759, 13.534], [9.276, 6.598, 8.737], [2.646, 0.514, 11.142], [2.996, 5.014, 5.02], [6.787, 2.625, 11.054], [9.158, 8.072, 11.447], [9.678, 4.561, 12.478], [0.3, 10.085, 11.869], [1.563, 6.036, 6.75], [8.463, 6.099, 10.017], [1.168, 0.947, 11.728], [9.256, 2.443, 7.304], [2.486, 1.594, 8.744], [8.529, 9.68, 13.272], [8.118, 1.306, 7.193], [7.099, 0.043, 11.064], [6.572, 7.184, 11.52], [5.619, 5.34, 8.291], [4.925, 1.248, 10.041], [3.414, 0.622, 9.72], [8.856, 3.176, 12.664], [3.418, 9.474, 7.274], [3.693, 2.738, 13.675], [8.483, 7.932, 8.218], [3.486, 8.476, 14.603], [4.455, 5.193, 5.722], [5.246, 6.572, 5.36], [1.819, 4.564, 6.087], [7.159, 10.348, 12.696], [4.248, 5.209, 7.38], [2.328, 2.181, 14.345], [0.966, 3.464, 10.206], [2.435, 5.721, 14.471], [0.01, 4.513, 11.1], [0.328, 7.123, 8.683], [4.564, 5.632, 12.436], [9.857, 8.991, 12.587], [2.465, 3.732, 10.603], [0.644, 3.569, 8.591], [4.739, 2.2, 7.437], [10.146, 8.079, 6.309], [4.772, 8.794, 6.698], [8.131, 6.82, 11.406], [6.522, 4.073, 7.771], [7.016, 1.912, 6.159], [3.622, 9.763, 8.876], [6.17, 6.789, 7.818], [5.866, 9.725, 13.424], [5.922, 2.996, 6.68], [5.887, 7.631, 6.445], [6.582, 1.268, 10.087], [8.675, 8.676, 6.793], [1.317, 1.602, 13.209], [8.685, 10.321, 6.841], [0.448, 1.97, 10.72], [0.257, 4.085, 5.984], [2.465, 3.141, 6.608], [0.053, 4.831, 13.794], [2.119, 8.528, 7.127], [7.323, 1.287, 8.608], [10.026, 3.853, 7.437], [3.101, 0.407, 6.541], [5.366, 3.873, 5.42], [5.051, 6.564, 11.185], [0.922, 7.451, 7.19], [7.286, 2.83, 12.648], [3.951, 7.675, 11.034], [9.201, 5.213, 7.838], [1.16, 4.923, 14.98], [5.318, 5.42, 9.906], [3.167, 1.871, 7.288], [7.318, 8.254, 5.955], [9.777, 2.392, 22.451], [8.422, 9.395, 23.912], [3.171, 5.891, 23.921], [8.422, 5.891, 23.913], [9.79, 5.89, 22.444], [7.12, 4.139, 23.55], [9.789, 9.393, 22.442], [9.55, 5.895, 20.225], [1.764, 5.847, 20.075], [1.443, 7.614, 18.35], [1.875, 7.641, 23.551], [7.127, 7.642, 23.542], [1.74, 2.36, 20.145], [8.363, 0.655, 21.961], [5.972, 2.394, 23.979], [0.299, 2.374, 18.737], [8.116, 7.633, 19.759], [3.113, 4.134, 21.97], [6.834, 4.189, 18.208], [1.867, 0.643, 23.558], [0.408, 5.788, 16.219], [9.504, 4.064, 18.31], [1.49, 4.068, 18.304], [5.284, 9.631, 16.345], [5.563, 9.413, 18.56], [0.719, 2.392, 23.981], [5.642, 4.139, 22.166], [5.517, 2.369, 18.536], [2.916, 4.122, 19.832], [4.537, 5.892, 22.449], [0.394, 4.139, 22.168], [5.982, 5.897, 23.971], [0.442, 9.207, 16.426], [9.53, 2.418, 20.327], [3.126, 7.644, 21.967], [5.641, 0.646, 22.166], [4.525, 2.393, 22.458], [9.507, 0.68, 18.392], [2.893, 0.642, 19.842], [4.283, 5.934, 20.262], [5.983, 9.39, 23.972], [5.763, 2.647, 16.376], [5.652, 7.643, 22.155], [6.709, 7.685, 18.2], [7.12, 0.644, 23.55], [6.998, 2.444, 19.999], [4.537, 9.393, 22.45], [0.282, 9.41, 18.621], [3.163, 2.394, 23.939], [2.876, 7.626, 19.836], [8.364, 4.133, 21.962], [8.161, 4.164, 19.835], [0.73, 5.895, 23.975], [4.295, 9.409, 20.253], [3.171, 9.395, 23.923], [4.276, 2.36, 20.267], [0.393, 0.646, 22.167], [3.112, 0.655, 21.972], [5.498, 5.954, 18.515], [4.304, 4.162, 18.376], [1.869, 4.139, 23.557], [8.414, 2.394, 23.93], [9.452, 7.577, 18.155], [0.404, 7.642, 22.158], [1.758, 9.411, 20.061], [8.377, 7.644, 21.957], [8.086, 0.651, 19.822], [0.366, 5.814, 18.583], [9.523, 9.319, 20.247], [0.729, 9.389, 23.974], [6.699, 0.639, 18.3], [7.016, 9.372, 20.049], [2.868, 0.962, 15.291], [4.379, 3.55, 11.451], [7.13, 1.354, 13.346], [7.19, 4.141, 16.109], [2.78, 9.637, 16.374], [8.566, 5.758, 12.548], [4.442, 4.732, 14.51], [2.592, 7.299, 12.808], [0.214, 8.125, 13.653], [5.19, 1.164, 14.838], [6.987, 5.902, 19.987], [4.192, 7.658, 18.269], [1.483, 0.65, 18.236], [9.794, 7.681, 15.717], [5.732, 5.662, 16.266], [4.184, 0.66, 18.27], [5.521, 8.157, 14.894], [1.58, 3.341, 15.264]]}, "structure_after_r2SCAN": {"cell_angstrom": [10.5, 10.5, 29.0], "elements": "O Si O O O O Si O O O Si O O O Si O O Si O Si O Si O O O Si O Si Si O Si Si O O O O Si O O O O O Si O O O O O Si Si Si Si O O O O O O O O Si O O Si Si Si O O Si O Si O Hf O O O Hf Hf Hf O O O Hf Hf O O O Hf Hf O O Hf O O O O Hf O O Hf Hf Hf O O O O O O Hf O Hf O O O O O Hf O Hf Hf O Hf O Hf O O O O O O Hf O Hf O O O O O Hf Hf O O O O O Ca O Bi Bi O Ca Ca O Ca O O O Bi O O Bi O", "tags": "101011110110010110111010100010111101110000100001001010100100000101101100222222211122122112121111122112221122211121212121212121212211221212111211111111111111111111", "positions_angstrom": [[6.504, 3.781, 13.368], [9.276, 6.598, 8.737], [2.675, 0.517, 11.119], [2.996, 5.014, 5.02], [6.805, 2.613, 10.96], [9.15, 8.082, 11.25], [9.784, 4.583, 12.355], [0.272, 10.11, 11.606], [1.563, 6.036, 6.75], [8.43, 6.044, 9.978], [1.183, 0.943, 11.647], [9.256, 2.443, 7.304], [2.486, 1.594, 8.744], [8.67, 9.621, 13.156], [8.118, 1.306, 7.193], [7.237, 0.037, 10.946], [6.61, 7.129, 11.543], [5.619, 5.34, 8.291], [4.947, 1.218, 10.035], [3.431, 0.623, 9.707], [8.951, 3.201, 12.433], [3.418, 9.474, 7.274], [3.771, 2.629, 13.511], [8.483, 7.932, 8.218], [3.7, 8.248, 14.279], [4.455, 5.193, 5.722], [5.246, 6.572, 5.36], [1.819, 4.564, 6.087], [7.328, 10.338, 12.566], [4.248, 5.209, 7.38], [2.443, 2.015, 14.208], [1.052, 3.522, 10.168], [2.604, 5.523, 14.331], [0.118, 4.638, 10.986], [0.328, 7.123, 8.683], [4.633, 5.575, 12.409], [9.955, 8.951, 12.36], [2.558, 3.796, 10.516], [0.644, 3.569, 8.591], [4.739, 2.2, 7.437], [10.146, 8.079, 6.309], [4.772, 8.794, 6.698], [8.168, 6.802, 11.358], [6.522, 4.073, 7.771], [7.016, 1.912, 6.159], [3.622, 9.763, 8.876], [6.17, 6.789, 7.818], [5.999, 9.708, 13.185], [5.922, 2.996, 6.68], [5.887, 7.631, 6.445], [6.596, 1.242, 10.051], [8.675, 8.676, 6.793], [1.319, 1.49, 13.158], [8.685, 10.321, 6.841], [0.519, 2.056, 10.706], [0.257, 4.085, 5.984], [2.465, 3.141, 6.608], [0.205, 4.677, 13.65], [2.119, 8.528, 7.127], [7.323, 1.287, 8.608], [10.026, 3.853, 7.437], [3.101, 0.407, 6.541], [5.366, 3.873, 5.42], [5.106, 6.496, 11.157], [0.922, 7.451, 7.19], [7.4, 2.812, 12.495], [4.002, 7.581, 10.925], [9.201, 5.213, 7.838], [1.32, 4.75, 14.823], [5.38, 5.368, 9.898], [3.167, 1.871, 7.288], [7.318, 8.254, 5.955], [10.198, 2.335, 21.959], [8.843, 9.339, 23.419], [3.592, 5.835, 23.429], [8.842, 5.834, 23.421], [10.21, 5.834, 21.952], [7.541, 4.082, 23.058], [10.21, 9.336, 21.95], [9.936, 5.839, 19.762], [2.174, 5.805, 19.635], [1.83, 7.559, 17.881], [2.296, 7.584, 23.059], [7.547, 7.585, 23.05], [2.147, 2.317, 19.645], [8.784, 0.599, 21.469], [6.393, 2.337, 23.487], [0.708, 2.327, 18.241], [8.483, 7.589, 19.314], [3.534, 4.077, 21.478], [7.22, 4.125, 17.747], [2.288, 0.587, 23.066], [0.566, 5.712, 15.957], [9.893, 3.995, 17.841], [1.888, 4.051, 17.845], [5.585, 9.469, 15.928], [5.958, 9.366, 18.078], [1.14, 2.335, 23.488], [6.063, 4.083, 21.674], [5.915, 2.323, 18.08], [3.32, 4.08, 19.354], [4.958, 5.835, 21.956], [0.814, 4.082, 21.676], [6.402, 5.84, 23.479], [0.738, 9.123, 15.986], [9.939, 2.352, 19.833], [3.547, 7.587, 21.475], [6.062, 0.589, 21.674], [4.946, 2.336, 21.966], [9.897, 0.622, 17.903], [3.297, 0.597, 19.356], [4.691, 5.872, 19.783], [6.404, 9.334, 23.48], [6.052, 2.652, 15.94], [6.073, 7.587, 21.662], [7.11, 7.638, 17.731], [7.541, 0.588, 23.058], [7.398, 2.382, 19.531], [4.958, 9.337, 21.958], [0.666, 9.384, 18.192], [3.584, 2.338, 23.447], [3.28, 7.57, 19.365], [8.785, 4.076, 21.47], [8.561, 4.097, 19.358], [1.151, 5.839, 23.483], [4.696, 9.353, 19.754], [3.592, 9.338, 23.43], [4.68, 2.322, 19.781], [0.814, 0.589, 21.675], [3.533, 0.599, 21.48], [5.908, 5.901, 18.058], [4.68, 4.124, 17.873], [2.289, 4.082, 23.065], [8.834, 2.337, 23.438], [9.826, 7.545, 17.719], [0.825, 7.586, 21.666], [2.161, 9.356, 19.591], [8.798, 7.587, 21.465], [8.485, 0.607, 19.334], [0.755, 5.762, 18.177], [9.914, 9.275, 19.78], [1.15, 9.332, 23.482], [7.1, 0.593, 17.794], [7.41, 9.335, 19.57], [3.04, 0.749, 15.031], [4.445, 3.508, 11.425], [7.317, 1.344, 13.215], [7.542, 4.085, 15.623], [3.039, 9.347, 16.033], [8.719, 5.817, 12.528], [4.578, 4.538, 14.524], [2.619, 7.071, 12.626], [0.385, 8.035, 13.298], [5.34, 0.99, 14.686], [7.389, 5.846, 19.519], [4.576, 7.578, 17.788], [1.87, 0.587, 17.786], [9.97, 7.607, 15.445], [6.13, 5.647, 15.854], [4.586, 0.63, 17.784], [5.762, 7.98, 14.471], [1.695, 3.163, 15.162]]}, "run_times": ["melt and quench of 2 cells with the learned potential PET-MAD, 64 runs (162 atoms): 3,067 to 6,773 s each on 4 vCPUs (AMD EPYC, Intel Xeon).", "r²SCAN relaxation, 128 runs (162 atoms): 112 to 903 s each on 16 vCPUs (AMD EPYC, Intel Xeon).", "HSE06 single point, 4 runs (162 atoms): 463 to 796 s each on 16 vCPUs (AMD EPYC)."]}